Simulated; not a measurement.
{"material": "amorphous Hf₆₈Al₁₇Zr₁₅ oxide", "family": "amorphous high-κ oxides", "design": {"base": "Hf", "second": "Al", "second_percent": 17, "third": "Zr", "third_percent": 15, "fourth": null, "fourth_percent": 0, "nitrogen": 0}, "nominal_atomic_percent": {"Al": 5.83, "Hf": 23.33, "O": 65.69, "Zr": 5.15}, "method": "One cell of this glass, which learned potentials quenched from the melt and DFT then relaxed. One cell's values scatter about the glass's. Springs kept the hot anions from pairing. So fast a quench leaves more disorder than a real glass has, and the composition may really crystallise or unmix. VASP then calculated the cells in r²SCAN+rVV10 at one k-point, without spin. A cell counts as relaxed if no force is over 0.15 eV/Å. A learned potential proposes how the ions follow a strain or a field, and directions in which it slides are pinned. That can leave one cell's modulus a fifth too high. The moduli are Voigt's averages, an upper bound. Neighbours are counted within 1.32 times the cation's usual distance to its three nearest anions, and their means are over the cations. The mean bond length averages each kind of bond's median. The formation energy is from the elements' crystals and molecules, whose runs had their own cutoff and k-meshes, with no correction. The electrons' responses are plain r²SCAN's. The spectrum is of independent electrons on a finer mesh, with the empty bands raised by HSE06's shift. Tauc's line is fitted where α is 30,000 to 200,000 per cm, and no gap is given where it ends well below the cells' lowest transitions. The index is at 633 nm, from ε∞ in a finite field, with that spectrum's dispersion.", "check_against_measurements": {"summary": "Against measurements on dense films and bulk glasses of oxides and oxynitrides, this method's mean error, and its root-mean-square error in a change, were: density 1% low and 5% (45 cases); Young's modulus 18% low and 21% (29 cases); index 1% high and 3% (34 cases); dielectric constant κ 3% low and 37% (76 cases); Tauc gap 13% low and 23% (31 cases, and 1 with no value). Over amorphous materials of all sorts, they were 1% high and 2% for 50 bond lengths, and 1% high and 13% for 53 coordination numbers. No formation energy or thermal conductivity was compared.", "properties": {"density": {"bar": "met", "least_change_taken_as_resolved": "12%"}, "Young's modulus": {"bar": "missed, with an error in a change of 21% (23% among films), against a bar of 11% and 64% for predicting no change", "least_change_taken_as_resolved": "26%"}, "refractive index": {"bar": "missed, with an error in a change of 4.1% among films, against a bar of 3.5% and 19% for predicting no change", "least_change_taken_as_resolved": "7%"}, "dielectric constant κ": {"bar": "missed, with an error in a change of 37% (45% among films), against a bar of 15% and 90% for predicting no change", "least_change_taken_as_resolved": "57%"}, "Tauc gap": {"bar": "missed, with an error in a change of 23%, against a bar of 9% and 39% for predicting no change", "least_change_taken_as_resolved": "26%"}, "mean bond length": {"bar": "missed, with an error in a change of 2.7% among films, against a bar of 2% and 22% for predicting no change", "least_change_taken_as_resolved": "4%"}, "mean coordination number": {"bar": "missed, with an error in a change of 13% (15% among films), against a bar of 10% and 69% for predicting no change", "least_change_taken_as_resolved": "17%"}}}, "atoms_in_the_cell": {"Al": 6, "Hf": 23, "O": 65, "Zr": 5}, "density_g_per_cm3": 7.856, "youngs_modulus_gpa": 122.2, "mean_coordination": 5.971, "mean_bond_length_angstrom": 2.061, "formation_energy_ev_per_atom": -3.612, "static_dielectric_constant": 20.316, "refractive_index": 2.042, "tauc_gap_ev": 5.382, "bulk_modulus_gpa": 113.433, "shear_modulus_gpa": 46.272, "electronic_dielectric_constant": 4.053, "hse06_gap_between_levels_at_gamma_ev": 5.184, "failures": [], "structure_from_the_learned_potential": {"cubic_cell_side_angstrom": 10.693, "positions_angstrom": {"Al": [[2.676, 0.494, 0.843], [9.88, 4.316, 8.312], [4.232, 6.666, 4.835], [4.422, 6.592, 1.604], [2.272, 8.282, 2.59], [8.08, 0.402, 5.794]], "Hf": [[10.553, 0.856, 8.027], [5.328, 9.015, 6.019], [7.179, 10.092, 8.488], [4.212, 3.261, 1.806], [4.696, 7.02, 8.695], [4.744, 3.491, 5.135], [10.061, 7.798, 7.466], [10.641, 1.964, 0.507], [7.096, 8.88, 2.49], [1.916, 9.353, 5.787], [7.497, 1.957, 2.977], [5.416, 3.873, 8.897], [10.632, 0.208, 3.486], [1.899, 5.034, 3.632], [1.722, 2.376, 5.883], [2.354, 3.538, 9.368], [6.959, 5.606, 2.962], [8.092, 3.777, 0.527], [7.954, 6.705, 9.924], [9.914, 7.777, 3.819], [3.677, 0.609, 8.26], [6.311, 1.115, 0.276], [2.285, 8.441, 10.253]], "O": [[6.891, 2.8, 9.706], [8.686, 8.672, 8.865], [1.234, 7.485, 6.218], [1.978, 2.117, 0.038], [6.196, 5.761, 9.163], [6.394, 8.998, 4.396], [10.606, 2.817, 9.114], [3.196, 3.408, 3.714], [7.354, 5.599, 0.909], [0.248, 6.172, 3.143], [8.595, 1.825, 1.046], [8.19, 6.653, 7.769], [1.004, 0.683, 1.759], [8.662, 0.423, 7.483], [3.774, 5.228, 8.246], [1.453, 0.518, 4.852], [9.119, 10.22, 4.656], [7.533, 8.326, 0.491], [9.711, 7.012, 0.248], [8.167, 5.186, 4.775], [2.796, 7.665, 8.386], [0.355, 9.721, 7.099], [3.245, 6.79, 3.046], [3.022, 5.472, 5.417], [5.588, 5.481, 4.548], [4.263, 1.278, 1.113], [1.707, 3.872, 7.366], [6.28, 2.831, 1.373], [5.499, 0.425, 9.211], [10.358, 0.333, 10.008], [6.755, 0.196, 2.14], [9.55, 9.362, 2.227], [2.134, 4.6, 1.727], [10.18, 3.9, 0.982], [1.815, 1.252, 7.679], [5.067, 5.041, 2.075], [10.693, 5.875, 7.791], [3.716, 2.094, 6.029], [4.07, 7.218, 10.672], [7.806, 10.64, 10.278], [9.327, 7.689, 5.65], [0.456, 8.542, 9.559], [8.185, 7.224, 3.063], [7.797, 1.984, 5.052], [8.788, 4.077, 6.935], [4.081, 3.933, 10.546], [8.834, 4.835, 9.629], [1.083, 8.887, 3.796], [5.913, 3.989, 6.858], [10.398, 2.047, 6.32], [8.09, 3.899, 2.741], [6.518, 10.578, 6.519], [5.794, 8.647, 8.197], [2.803, 10.39, 9.839], [0.677, 3.849, 4.744], [1.503, 7.477, 1.195], [5.248, 6.98, 6.459], [3.622, 10.019, 6.748], [2.905, 9.496, 1.499], [3.969, 2.536, 8.528], [3.636, 8.372, 4.936], [5.729, 7.463, 2.335], [9.712, 1.934, 3.415], [1.48, 5.305, 9.795], [5.642, 2.599, 3.694]], "Zr": [[9.343, 3.413, 5.047], [7.209, 5.546, 6.457], [2.014, 5.92, 7.317], [9.495, 9.205, 0.067], [0.497, 5.688, 0.801]]}}, "structure_relaxed_by_dft": {"cubic_cell_side_angstrom": 10.68, "positions_angstrom": {"Al": [[2.669, 0.497, 0.823], [9.866, 4.322, 8.31], [4.225, 6.651, 4.817], [4.405, 6.553, 1.592], [2.275, 8.274, 2.586], [8.066, 0.396, 5.783]], "Hf": [[10.541, 0.861, 8.017], [5.306, 8.995, 6.012], [7.171, 10.081, 8.47], [4.179, 3.254, 1.788], [4.689, 7.009, 8.679], [4.756, 3.466, 5.136], [10.056, 7.8, 7.462], [10.628, 1.966, 0.516], [7.066, 8.855, 2.485], [1.915, 9.345, 5.772], [7.486, 1.937, 2.971], [5.407, 3.874, 8.886], [10.62, 0.201, 3.477], [1.899, 5.028, 3.631], [1.726, 2.382, 5.87], [2.339, 3.533, 9.35], [6.947, 5.596, 2.967], [8.071, 3.773, 0.541], [7.944, 6.698, 9.922], [9.901, 7.77, 3.811], [3.682, 0.631, 8.22], [6.298, 1.11, 0.272], [2.29, 8.442, 10.236]], "O": [[6.875, 2.801, 9.704], [8.671, 8.667, 8.851], [1.227, 7.484, 6.225], [1.987, 2.124, 0.058], [6.2, 5.754, 9.138], [6.378, 8.938, 4.392], [10.612, 2.833, 9.115], [3.188, 3.394, 3.74], [7.328, 5.595, 0.914], [0.249, 6.163, 3.135], [8.58, 1.823, 1.04], [8.209, 6.642, 7.773], [1.004, 0.677, 1.756], [8.656, 0.416, 7.463], [3.777, 5.22, 8.233], [1.446, 0.523, 4.853], [9.089, 10.201, 4.629], [7.522, 8.318, 0.495], [9.705, 7.008, 0.238], [8.157, 5.196, 4.776], [2.8, 7.672, 8.368], [0.359, 9.728, 7.086], [3.235, 6.77, 3.034], [3.0, 5.481, 5.409], [5.564, 5.452, 4.542], [4.259, 1.272, 1.105], [1.708, 3.872, 7.349], [6.268, 2.816, 1.382], [5.496, 0.425, 9.184], [10.344, 0.346, 9.996], [6.75, 0.182, 2.137], [9.563, 9.348, 2.217], [2.148, 4.583, 1.726], [10.167, 3.899, 0.992], [1.814, 1.276, 7.691], [5.06, 5.013, 2.085], [0.005, 5.87, 7.793], [3.722, 2.071, 6.058], [4.071, 7.204, 10.653], [7.796, 10.624, 10.266], [9.315, 7.691, 5.648], [0.46, 8.546, 9.549], [8.174, 7.218, 3.056], [7.797, 1.98, 5.048], [8.774, 4.078, 6.934], [4.08, 3.945, 10.535], [8.823, 4.825, 9.628], [1.084, 8.873, 3.788], [5.909, 3.974, 6.853], [10.389, 2.057, 6.319], [8.066, 3.887, 2.748], [6.504, 10.56, 6.495], [5.801, 8.623, 8.17], [2.808, 10.389, 9.809], [0.673, 3.846, 4.737], [1.512, 7.469, 1.188], [5.219, 6.957, 6.448], [3.608, 10.006, 6.728], [2.896, 9.489, 1.484], [3.96, 2.546, 8.536], [3.621, 8.356, 4.908], [5.706, 7.437, 2.324], [9.708, 1.932, 3.402], [1.491, 5.311, 9.784], [5.638, 2.557, 3.7]], "Zr": [[9.333, 3.413, 5.034], [7.212, 5.539, 6.471], [2.014, 5.917, 7.309], [9.477, 9.214, 0.068], [0.49, 5.688, 0.797]]}}, "run_times": ["melt and quench on the learned potential PET-MAD-S 1.6 (with VASP's single points, to correct its pressure), 6 runs (99 to 102 atoms): 6,342 to 9,926 s each on 4 vCPUs (AMD EPYC).", "r²SCAN+rVV10 relaxation in VASP, 6 runs (99 to 102 atoms): 265 to 490 s each on 16 vCPUs (AMD EPYC, Intel Xeon).", "r²SCAN response to a field in VASP, 4 runs (99 to 102 atoms): 1,349 to 1,772 s each on 16 vCPUs (AMD EPYC).", "r²SCAN+rVV10 force constants in VASP, 4 runs (99 to 102 atoms): 334 to 798 s each on 16 vCPUs (AMD EPYC, Intel Xeon).", "r²SCAN+rVV10 elastic constants in VASP, 6 runs (99 to 102 atoms): 927 to 1,317 s each on 16 vCPUs (AMD EPYC, Intel Xeon).", "HSE06 levels in VASP, 4 runs (99 to 102 atoms): 146 to 324 s each on 16 vCPUs (AMD EPYC, Intel Xeon).", "r²SCAN optical spectrum in VASP, 4 runs (99 to 102 atoms): 545 to 738 s each on 16 vCPUs (AMD EPYC, Intel Xeon)."]}